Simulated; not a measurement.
{"formula": "Hf2Au", "space_group": "I4/mmm", "property": "vacancy", "of": {"defect": "Hf vacancy", "ends_as": "Au on Hf's site beside a vacancy of Au", "charge": 0}, "method": {"name": "r²SCAN supercell, relaxed in a fixed cell", "program": "dft", "known_error": "In 25 pure metals the vacancy's energy was 0.3 eV from the measured one on average and up to 1.1 eV off; no alloy or metallic compound was checked, and of magnetic compounds only two oxides, whose O vacancies were 0.3 and 0.9 eV too high."}, "notes": ["It is in a supercell of 54 atoms that repeats every 9.7 Å.", "Its cell was run without spin, so no moment was looked for.", "In the compound the chemical potential of Hf is at most its element's, and wherever it is lower, the vacancy costs less by as much.", "The values leave out spin–orbit coupling."], "structure": {"cell": {"a": 3.228, "c": 11.683}, "sites": [["Hf", "4e", 0, 0, 0.338], ["Au", "2a", 0, 0, 0]], "relaxed_in": "r²SCAN", "starting_structure": "a measured one from the Crystallography Open Database"}, "values": {"formation_energy_with_its_atom_put_in_its_element_eV": 3.09, "the_same_with_no_atom_moved_eV": 3.72, "element_as": "hcp Hf (space group P6_3/mmc)", "change_of_net_moment_muB": null}, "ground_state": {"method": "r²SCAN", "program": "dft", "energy_above_hull_meV_per_atom": 0, "magnetic_order": "none"}, "notes_on_the_results": {"notes": ["Relaxing moves the nearest atoms: 4 Au by between 2.78 Å inwards and 0.12 Å outwards; 8 Hf by between 0.13 Å inwards and 0.03 Å outwards. One Au atom moves into the empty site and leaves its own, so the defect is an antisite beside a vacancy of Au. The distances that shorten by 0.4 Å or more, to under 3.6 Å, are 1 Au–Hf from 3.95 to 2.92 Å, 2 Au–Hf from 5.10 to 2.94 Å, 1 Au–Hf from 6.04 to 3.05 Å, 2 Au–Hf from 5.44 to 3.26 Å and 1 Au–Au from 4.57 to 3.22 Å.", "One Hf lies 6.0 Å away, about as far as the supercell reaches, yet its bond to one Au, which is 6.0 Å from the defect, goes from 2.97 to 3.08 Å. So the distortion may be that of the defect and its copies together, and a lone one's may differ. Those distances are from the nearer of the moved atom's old and new sites. A learned potential (PET-OMat) gave DFT its first guess, and found no other low minimum by pushing the atoms around this vacancy. The potential also relaxed nearby atoms of other elements into the empty site. Only its lowest result was a further starting structure for DFT, with one Au moved in from 3.0 Å away. That led to the lowest form. A form with the site still empty could persist behind a barrier, which wasn't calculated. Such a search can miss a still lower form. Also relaxed: the same site from its first guess, 0.55 eV higher (its largest move is Au's 0.08 Å)."]}, "run_times": {"this_property": ["The learned potential PET-OMat, relaxations of a supercell with a vacancy (53 atoms, 1 defect position): 31 s on 16 vCPUs (AMD EPYC).", "r²SCAN relaxation in a fixed cell (53 atoms, 3×3×3 k-mesh, 4 steps): 67 s on 16 vCPUs (Intel Xeon).", "r²SCAN single point, 2 runs (3 atoms): 8 s (486 k-points) and 19 s (2,700 k-points) on 4 vCPUs (Intel Xeon).", "r²SCAN single point, 2 runs (53 atoms): 68 s (3×3×3 k-mesh) and 6.0 min (150 k-points) on 16 vCPUs (Intel Xeon).", "r²SCAN relaxation in a fixed cell, 2 runs (3×3×3 k-mesh): 4.9 min (54 atoms, 4 steps) and 7.0 min (53 atoms, 5 steps) on 16 vCPUs (Intel Xeon).", "r²SCAN single point (53 atoms, 150 k-points): 29 min on 16 vCPUs (Intel Xeon).", "Together these used 13 vCPU-hours.", "Its runs, timed or not, include those on the perfect crystal, but not any shared ones behind its element's energy.", "Besides those, the learned potential PET-OMat, relaxations with an atom of another element moved into the empty site: 6 min on 16 vCPUs (AMD EPYC), for 64 vacancies at once."]}}